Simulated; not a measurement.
{"material": "BiScO₃/YSc₀.₇₅In₀.₂₅O₃ on BiScO₃(001)", "family": "junctions of perovskite oxides", "design": {"substrate": "BiScO3", "face": "001", "first": "BiScO3", "second": "YSc0.75In0.25O3"}, "junction": "BiScO₃/YSc₀.₇₅In₀.₂₅O₃ on BiScO₃(001)", "structure": "perovskite", "substrate": "BiScO₃", "face": "(001)", "method": {"program": "dft", "version": "0.2.0 for most permittivities and relaxations of superlattices", "settings": "PAW at 520 eV. Each layer is relaxed in r²SCAN as a strained bulk crystal. Its band edges are those of a dielectric-dependent hybrid, which is PBE0 with its share of exact exchange set once to the inverse of the layer's electronic permittivity in r²SCAN. r²SCAN adds the shifts from a finer k-mesh and from spin–orbit coupling. The potentials at the atoms of an r²SCAN superlattice line up the two layers, whose middles are held while the interfaces relax, and the barriers are the mean of its two interfaces'."}, "check_against_measurements": {"summary": "The barrier for holes was compared with five measured junctions (Schafranek et al., 2011; Treske et al., 2015; Baniecki et al., 2017; Kim et al., 2019; Hoffmann et al., 2026), which are too few for a verdict. Two of the five are photoemission values that their authors think 0.3 and 0.4 eV too small, and two more junctions were left out since laboratories disagree. Its mean error was 0.58 eV in a value, more than the measured values' mean size of 0.34 eV, and 0.43 eV in a change between two junctions, which beats predicting no change (0.73 eV) only through one of the five. Two barriers calculated as 1.1 eV were measured as 0.16 and 0.30 eV, and one calculated as −0.54 eV as 0.15 eV. HSE06, which hadn't been chosen beforehand, did better on the same five, with 0.37 eV in a value and 0.16 eV in a change. The barrier for electrons did worse than predicting no change, with a mean error of 1.2 eV on six junctions, whose values were derived from valence offsets and gaps, or from tunnelling fits that their authors call underestimates (Kim et al., 2017 and 2019; Cho et al., 2021). Alloys and the gaps are unchecked.", "properties": {"barrier for holes": {"bar": "missed, with too few cases, an error in a change of 0.43 eV, against a bar of 0.35 and 0.73 for predicting no change, and an error in a value of 0.58 eV, against a bar of 0.17", "least_change_taken_as_resolved": "0.75 eV"}}, "failed": {"barrier for electrons": "an error in a change of 0.83 eV, against a bar of 0.13 and 0.27 for predicting no change"}}, "warnings": "An alloy is one small ordered cell, the interfaces are undoped, and the atoms don't vibrate. Whether a layer could be grown, or would relax its strain, separate or take another structure, is untested. Each bulk layer keeps a centre of inversion, so a ferroelectric is calculated unpolarised. The superlattice's free planes can polarise. In five junctions with a titanate, barring their moves in the plane changed the r²SCAN line-up by up to 0.05 eV. Relaxed in the DFT code's r²SCAN, eleven alloys' lattice constants lay from 0.1% below to 0.8% above the interpolated ones, so an alloy's strains can be out by that much. Two B cations in equal amounts are in rock-salt order, whose gap may be far from a random alloy's. The layers share an AO plane at one interface and a BO₂ plane at the other, and the barriers are the mean of the two. Those planes leave no charge even where the cations' valences differ, so any electron gas is left out.", "definitions": "The barrier for electrons is the second layer's conduction edge less the first's, and that for holes is the first's valence edge less the second's. Of the four methods, the last is the result, and the only one that the check against measurements speaks of. The substrate only sets the lattice in the plane. Strain is positive under tension, against a lattice that in an alloy is interpolated linearly between calculated ones.", "barriers_from_the_first_layer_into_the_second_eV": {"r²SCAN": {"electrons": 1.303, "holes": 0.324}, "HSE06": {"electrons": 1.405, "holes": 0.591}, "dielectric-dependent hybrid": {"electrons": 1.584, "holes": 0.871}, "that hybrid with spin–orbit coupling": {"electrons": 2.109, "holes": 0.84}}, "calculated_alignment": "straddling (type I)", "layers": [{"material": "BiScO₃", "is_an_ordered_model_of_an_alloy": false, "strains_along_the_cell_vectors_in_the_plane_percent": [0.0, 0.0], "principal_strains_in_the_plane_percent": [0.0, 0.0], "strain_along_the_growth_percent": -0.16, "mean_bonds_A": {"Sc–O": 2.121}, "mean_B_O_B_angles_degrees": {"in the plane": 143.6, "across the plane": 142.8}, "electronic_permittivity_r2scan": 6.05, "share_of_exact_exchange": 0.165, "orbitals_of_the_edges_r2scan": {"valence": {"O 2p": 0.789, "Sc 4s": 0.006, "Sc 3d": 0.02, "Bi 6s": 0.156, "Bi 6p": 0.023}, "conduction": {"O 2s": 0.134, "O 2p": 0.118, "Sc 3s": 0.005, "Sc 4s": 0.014, "Sc 3d": 0.204, "Bi 6p": 0.523}}, "gap_eV": {"r²SCAN": 3.247, "HSE06": 3.88, "dielectric-dependent hybrid": 3.983, "that hybrid with spin–orbit coupling": 3.488}, "structure_before_relaxing_A": {"symbols": ["O", "O", "O", "O", "O", "O", "O", "O", "O", "O", "O", "O", "Sc", "Sc", "Sc", "Sc", "Bi", "Bi", "Bi", "Bi"], "cell": [[5.697, 0.0, 0.0], [0.0, 5.697, 0.0], [0.0, 0.0, 8.057]], "positions": [[1.281825, 1.566675, -0.201419], [4.130325, 1.281825, 0.201419], [1.566675, 4.415175, -0.201419], [4.415175, 4.130325, 0.201419], [0.284858, 0.0, 2.01425], [2.563642, 2.8485, 2.01425], [1.281825, 1.566675, 4.229919], [4.130325, 1.281825, 3.827081], [1.566675, 4.415175, 4.229919], [4.415175, 4.130325, 3.827081], [-0.284858, 0.0, 6.04275], [3.133358, 2.8485, 6.04275], [0.0, 0.0, 0.0], [2.8485, 2.8485, 0.0], [0.0, 0.0, 4.0285], [2.8485, 2.8485, 4.0285], [2.8485, 0.0, 2.01425], [0.0, 2.8485, 2.01425], [2.8485, 0.0, 6.04275], [0.0, 2.8485, 6.04275]]}, "structure_after_relaxing_A": {"symbols": ["O", "O", "O", "O", "O", "O", "O", "O", "O", "O", "O", "O", "Sc", "Sc", "Sc", "Sc", "Bi", "Bi", "Bi", "Bi"], "cell": [[5.697, 0.0, 0.0], [0.0, 5.697, 0.0], [0.0, 0.0, 8.04404]], "positions": [[1.068985, 1.7568, 7.595729], [3.917485, 1.0917, 0.448311], [1.779515, 4.6053, 7.595729], [4.628015, 3.9402, 0.448311], [0.65418, 0.176827, 2.01101], [2.19432, 3.025327, 2.01101], [1.068985, 1.7568, 4.470331], [3.917485, 1.0917, 3.573709], [1.779515, 4.6053, 4.470331], [4.628015, 3.9402, 3.573709], [5.04282, -0.176827, 6.03303], [3.50268, 2.671673, 6.03303], [0.0, -0.0, -0.0], [2.8485, 2.8485, -0.0], [0.0, -0.0, 4.02202], [2.8485, 2.8485, 4.02202], [2.891847, -0.20082, 2.01101], [-0.043347, 2.64768, 2.01101], [2.805153, 0.20082, 6.03303], [0.043347, 3.04932, 6.03303]]}}, {"material": "YSc₀.₇₅In₀.₂₅O₃", "is_an_ordered_model_of_an_alloy": true, "strains_along_the_cell_vectors_in_the_plane_percent": [1.75, 1.75], "principal_strains_in_the_plane_percent": [1.75, 1.75], "strain_along_the_growth_percent": -1.33, "mean_bonds_A": {"In–O": 2.168, "Sc–O": 2.118}, "mean_B_O_B_angles_degrees": {"in the plane": 141.3, "across the plane": 134.2}, "electronic_permittivity_r2scan": 4.32, "share_of_exact_exchange": 0.232, "orbitals_of_the_edges_r2scan": {"valence": {"O 2p": 0.987, "Y 4d": 0.008}, "conduction": {"O 2s": 0.157, "O 2p": 0.065, "In 5s": 0.178, "Sc 4s": 0.051, "Sc 3d": 0.313, "Y 4s": 0.007, "Y 5s": 0.162, "Y 4d": 0.062}}, "gap_eV": {"r²SCAN": 4.873, "HSE06": 5.876, "dielectric-dependent hybrid": 6.438, "that hybrid with spin–orbit coupling": 6.437}, "structure_before_relaxing_A": {"symbols": ["O", "O", "O", "O", "O", "O", "O", "O", "O", "O", "O", "O", "In", "Sc", "Sc", "Sc", "Y", "Y", "Y", "Y"], "cell": [[5.697, 0.0, 0.0], [0.0, 5.697, 0.0], [0.0, 0.0, 7.836983]], "positions": [[1.281825, 1.566675, -0.195904], [4.130325, 1.281825, 0.195904], [1.566675, 4.415175, -0.195904], [4.415175, 4.130325, 0.195904], [0.284879, 0.0, 1.959246], [2.563621, 2.8485, 1.959246], [1.281825, 1.566675, 4.114396], [4.130325, 1.281825, 3.722587], [1.566675, 4.415175, 4.114396], [4.415175, 4.130325, 3.722587], [-0.284879, 0.0, 5.877737], [3.133379, 2.8485, 5.877737], [0.0, 0.0, 0.0], [2.8485, 2.8485, 0.0], [0.0, 0.0, 3.918491], [2.8485, 2.8485, 3.918491], [2.8485, 0.0, 1.959246], [0.0, 2.8485, 1.959246], [2.8485, 0.0, 5.877737], [0.0, 2.8485, 5.877737]]}, "structure_after_relaxing_A": {"symbols": ["O", "O", "O", "O", "O", "O", "O", "O", "O", "O", "O", "O", "In", "Sc", "Sc", "Sc", "Y", "Y", "Y", "Y"], "cell": [[5.697, 0.0, 0.0], [0.0, 5.697, 0.0], [0.019223, 0.010632, 7.813519]], "positions": [[1.111271, 1.819479, 7.307272], [3.888276, 1.086588, 0.524245], [1.827947, 4.621044, 7.289275], [4.604952, 3.888153, 0.506248], [0.760505, 0.358567, 1.985762], [2.11639, 3.195619, 1.959305], [1.103093, 1.768885, 4.417923], [3.947045, 1.08521, 3.416191], [1.769178, 4.622422, 4.397329], [4.61313, 3.938747, 3.395596], [4.955718, -0.347935, 5.827758], [3.599833, 2.512013, 5.854214], [0.0, 0.0, 0.0], [2.8485, 2.8485, 0.0], [0.009612, 0.005316, 3.90676], [2.858112, 2.853816, 3.90676], [2.916676, -0.318069, 1.975809], [-0.048051, 2.539283, 1.959617], [2.799547, 0.328701, 5.837711], [0.067275, 3.168349, 5.853903]]}}], "superlattice": {"thicknesses_A": {"BiScO₃": 22.1, "YSc₀.₇₅In₀.₂₅O₃": 25.4}, "atoms_held": [1, 3, 6, 8, 11, 14, 17, 20, 23, 26, 29, 31, 34, 36, 39, 42, 45, 48, 51, 53, 56, 59, 63, 66, 70, 73, 76, 79, 82, 85, 89, 92, 95, 98, 102, 105, 108, 111, 115, 118], "structure_before_relaxing_A": {"symbols": ["O", "O", "O", "O", "O", "O", "O", "O", "O", "O", "O", "O", "O", "O", "O", "O", "O", "O", "O", "O", "O", "O", "O", "O", "O", "O", "O", "O", "O", "O", "O", "O", "O", "Sc", "Sc", "Sc", "Sc", "Sc", "Sc", "Sc", "Sc", "Sc", "Sc", "Sc", "Bi", "Bi", "Bi", "Bi", "Bi", "Bi", "Bi", "Bi", "Bi", "Bi", "Bi", "O", "O", "O", "O", "O", "O", "O", "O", "O", "O", "O", "O", "O", "O", "O", "O", "O", "O", "O", "O", "O", "O", "O", "O", "O", "O", "O", "O", "O", "O", "O", "O", "O", "O", "O", "O", "O", "O", "O", "In", "In", "In", "Sc", "Sc", "Sc", "Sc", "Sc", "Sc", "Sc", "Sc", "Sc", "Sc", "Y", "Y", "Y", "Y", "Y", "Y", "Y", "Y", "Y", "Y", "Y", "Y", "Y"], "cell": [[5.697, 0.0, 0.0], [0.0, 5.697, 0.0], [0.062475, 0.034554, 47.515047]], "positions": [[1.13146, 1.791354, 47.066736], [1.068985, 1.7568, 7.595729], [1.068985, 1.7568, 15.639769], [3.917485, 1.0917, 8.492351], [3.917485, 1.0917, 16.536391], [1.84199, 4.639854, 47.066736], [1.779515, 4.6053, 7.595729], [1.779515, 4.6053, 15.639769], [4.628015, 3.9402, 8.492351], [4.628015, 3.9402, 16.536391], [0.65418, 0.176827, 2.01101], [0.65418, 0.176827, 10.05505], [0.65418, 0.176827, 18.09909], [2.19432, 3.025327, 2.01101], [2.19432, 3.025327, 10.05505], [2.19432, 3.025327, 18.09909], [1.068985, 1.7568, 4.470331], [1.068985, 1.7568, 12.514371], [1.068985, 1.7568, 20.558411], [3.917485, 1.0917, 3.573709], [3.917485, 1.0917, 11.617749], [3.917485, 1.0917, 19.661789], [1.779515, 4.6053, 4.470331], [1.779515, 4.6053, 12.514371], [1.779515, 4.6053, 20.558411], [4.628015, 3.9402, 3.573709], [4.628015, 3.9402, 11.617749], [4.628015, 3.9402, 19.661789], [5.04282, 5.520173, 6.03303], [5.04282, 5.520173, 14.07707], [3.50268, 2.671673, 6.03303], [3.50268, 2.671673, 14.07707], [3.50268, 2.671673, 22.12111], [0.0, 0.0, 0.0], [5.697, 5.697, 8.04404], [5.697, 5.697, 16.08808], [2.8485, 2.8485, 8.04404], [2.8485, 2.8485, 16.08808], [5.697, 5.697, 4.02202], [5.697, 5.697, 12.06606], [5.697, 5.697, 20.1101], [2.8485, 2.8485, 4.02202], [2.8485, 2.8485, 12.06606], [2.8485, 2.8485, 20.1101], [2.891847, 5.49618, 2.01101], [2.891847, 5.49618, 10.05505], [2.891847, 5.49618, 18.09909], [5.653653, 2.64768, 2.01101], [5.653653, 2.64768, 10.05505], [5.653653, 2.64768, 18.09909], [2.805153, 0.20082, 6.03303], [2.805153, 0.20082, 14.07707], [0.043347, 3.04932, 6.03303], [0.043347, 3.04932, 14.07707], [0.043347, 3.04932, 22.12111], [1.096854, 1.811505, 23.568242], [1.116077, 1.822137, 31.381761], [1.1353, 1.832769, 39.19528], [3.893082, 1.089246, 24.598734], [3.912305, 1.099878, 32.412253], [3.931528, 1.11051, 40.225772], [3.888276, 1.086588, 0.524245], [1.81353, 4.61307, 23.550245], [1.832753, 4.623702, 31.363764], [1.851976, 4.634334, 39.177283], [4.609758, 3.890811, 24.580737], [4.628981, 3.901443, 32.394256], [4.648204, 3.912075, 40.207775], [4.604952, 3.888153, 0.506248], [0.765311, 0.361225, 26.060251], [0.784534, 0.371857, 33.87377], [0.803757, 0.382489, 41.687289], [2.121196, 3.198277, 26.033794], [2.140419, 3.208909, 33.847313], [2.159642, 3.219541, 41.660832], [1.107899, 1.771543, 28.492412], [1.127122, 1.782175, 36.305931], [1.146345, 1.792807, 44.11945], [3.951851, 1.087868, 27.49068], [3.971074, 1.0985, 35.304199], [3.990297, 1.109132, 43.117718], [1.773984, 4.62508, 28.471818], [1.793207, 4.635712, 36.285337], [1.81243, 4.646344, 44.098856], [4.617936, 3.941405, 27.470085], [4.637159, 3.952037, 35.283604], [4.656382, 3.962669, 43.097123], [4.941301, 5.341091, 22.088728], [4.960524, 5.351723, 29.902247], [4.979747, 5.362355, 37.715766], [4.99897, 5.372987, 45.529285], [3.604639, 2.514671, 29.928703], [3.623862, 2.525303, 37.742222], [3.643085, 2.535935, 45.555741], [5.701806, 5.699658, 24.074489], [5.721029, 5.71029, 31.888008], [5.740252, 5.720922, 39.701527], [2.853306, 2.851158, 24.074489], [2.872529, 2.86179, 31.888008], [2.891752, 2.872422, 39.701527], [2.8485, 2.8485, -0.0], [5.711418, 5.704974, 27.981249], [5.730641, 5.715606, 35.794768], [5.749864, 5.726238, 43.608287], [2.862918, 2.856474, 27.981249], [2.882141, 2.867106, 35.794768], [2.901364, 2.877738, 43.608287], [2.921482, 5.381589, 26.050298], [2.940705, 5.392221, 33.863817], [2.959928, 5.402853, 41.677336], [5.653755, 2.541941, 26.034106], [5.672978, 2.552573, 33.847625], [5.692201, 2.563205, 41.661144], [2.78513, 0.320727, 22.098681], [2.804353, 0.331359, 29.9122], [2.823576, 0.341991, 37.725719], [2.842799, 0.352623, 45.539238], [0.072081, 3.171007, 29.928392], [0.091304, 3.181639, 37.741911], [0.110527, 3.192271, 45.55543]]}, "structure_after_relaxing_A": {"symbols": ["O", "O", "O", "O", "O", "O", "O", "O", "O", "O", "O", "O", "O", "O", "O", "O", "O", "O", "O", "O", "O", "O", "O", "O", "O", "O", "O", "O", "O", "O", "O", "O", "O", "Sc", "Sc", "Sc", "Sc", "Sc", "Sc", "Sc", "Sc", "Sc", "Sc", "Sc", "Bi", "Bi", "Bi", "Bi", "Bi", "Bi", "Bi", "Bi", "Bi", "Bi", "Bi", "O", "O", "O", "O", "O", "O", "O", "O", "O", "O", "O", "O", "O", "O", "O", "O", "O", "O", "O", "O", "O", "O", "O", "O", "O", "O", "O", "O", "O", "O", "O", "O", "O", "O", "O", "O", "O", "O", "O", "In", "In", "In", "Sc", "Sc", "Sc", "Sc", "Sc", "Sc", "Sc", "Sc", "Sc", "Sc", "Y", "Y", "Y", "Y", "Y", "Y", "Y", "Y", "Y", "Y", "Y", "Y", "Y"], "cell": [[5.697, 0.0, 0.0], [0.0, 5.697, 0.0], [0.062475, 0.034554, 47.515047]], "positions": [[1.198141, 1.726139, 46.963096], [1.068985, 1.7568, 7.595729], [1.07023, 1.757559, 15.645937], [3.917485, 1.0917, 8.492351], [3.926227, 1.096645, 16.545057], [1.762724, 4.575326, 46.962475], [1.779515, 4.6053, 7.595729], [1.774983, 4.599054, 15.627214], [4.628015, 3.9402, 8.492351], [4.647995, 3.927599, 16.514821], [0.648985, 0.16068, 1.999744], [0.65418, 0.176827, 10.05505], [0.658338, 0.187081, 18.098162], [2.191651, 3.009748, 1.999626], [2.19432, 3.025327, 10.05505], [2.198834, 3.006828, 18.096421], [1.073971, 1.745667, 4.473403], [1.068985, 1.7568, 12.514371], [1.162415, 1.692012, 20.631876], [3.901208, 1.079405, 3.565011], [3.917485, 1.0917, 11.617749], [3.896525, 1.065243, 19.690697], [1.768904, 4.593865, 4.474648], [1.779515, 4.6053, 12.514371], [1.813512, 4.626968, 20.571012], [4.638654, 3.928082, 3.566129], [4.628015, 3.9402, 11.617749], [4.667849, 3.905244, 19.651134], [5.041029, 5.518377, 6.028433], [5.04282, 5.520173, 14.07707], [3.501858, 2.669769, 6.02787], [3.50268, 2.671673, 14.07707], [3.541906, 2.529827, 22.083033], [0.000211, 0.010169, -0.035504], [5.697, 5.697, 8.04404], [5.701387, 5.691253, 16.084951], [2.8485, 2.8485, 8.04404], [2.851958, 2.855715, 16.087393], [5.693232, 5.695093, 4.016328], [5.697, 5.697, 12.06606], [5.708724, 5.668344, 20.131722], [2.846926, 2.84655, 4.016124], [2.8485, 2.8485, 12.06606], [2.868831, 2.894719, 20.102612], [2.87536, 5.509389, 2.003089], [2.891847, 5.49618, 10.05505], [2.886346, 5.52773, 18.124149], [5.663677, 2.660777, 2.005085], [5.653653, 2.64768, 10.05505], [5.660697, 2.632225, 18.055367], [2.80003, 0.199189, 6.02914], [2.805153, 0.20082, 14.07707], [0.045795, 3.047998, 6.029067], [0.043347, 3.04932, 14.07707], [0.065006, 3.010392, 22.070797], [1.171489, 1.769506, 23.54775], [1.116077, 1.822137, 31.381761], [1.137403, 1.833881, 39.196412], [4.000118, 1.167386, 24.638194], [3.912305, 1.099878, 32.412253], [3.933103, 1.116229, 40.235851], [3.838103, 1.002842, 0.379578], [1.966985, 4.709784, 23.647798], [1.832753, 4.623702, 31.363764], [1.851633, 4.636779, 39.178688], [4.616348, 3.93166, 24.638841], [4.628981, 3.901443, 32.394256], [4.64837, 3.916302, 40.216126], [4.696596, 3.850199, 0.381443], [0.787901, 0.35727, 26.064313], [0.784534, 0.371857, 33.87377], [0.799732, 0.385691, 41.695], [2.12203, 3.190107, 26.031807], [2.140419, 3.208909, 33.847313], [2.160953, 3.226637, 41.663731], [1.101598, 1.771902, 28.486634], [1.127122, 1.782175, 36.305931], [1.139328, 1.808692, 44.108405], [3.963911, 1.0918, 27.488597], [3.971074, 1.0985, 35.304199], [3.984161, 1.111702, 43.135565], [1.769183, 4.615943, 28.486398], [1.793207, 4.635712, 36.285337], [1.812102, 4.65468, 44.107605], [4.61866, 3.935506, 27.493039], [4.637159, 3.952037, 35.283604], [4.657433, 3.968767, 43.112362], [4.977009, 5.539183, 22.060869], [4.961508, 5.352379, 29.904767], [4.979747, 5.362355, 37.715766], [5.02003, 5.398865, 45.562976], [3.60055, 2.511705, 29.93037], [3.623862, 2.525303, 37.742222], [3.633119, 2.555676, 45.557799], [5.745525, 5.657585, 24.07205], [5.721029, 5.71029, 31.888008], [5.739715, 5.723944, 39.705425], [2.891953, 2.876292, 24.111456], [2.872529, 2.86179, 31.888008], [2.893133, 2.876737, 39.703423], [2.838564, 2.85973, -0.038621], [5.720747, 5.693432, 27.983646], [5.730641, 5.715606, 35.794768], [5.748025, 5.732681, 43.621507], [2.857076, 2.86077, 27.985451], [2.882141, 2.867106, 35.794768], [2.896213, 2.882534, 43.606589], [2.944918, 5.396584, 26.016029], [2.940705, 5.392221, 33.863817], [2.957934, 5.41104, 41.685987], [5.632767, 2.513926, 26.074309], [5.672978, 2.552573, 33.847625], [5.694009, 2.568349, 41.673371], [2.80118, 0.335646, 22.060325], [2.808019, 0.328215, 29.914799], [2.823576, 0.341991, 37.725719], [2.839544, 0.354223, 45.56286], [0.068126, 3.169432, 29.929348], [0.091304, 3.181639, 37.741911], [0.120308, 3.199895, 45.569512]]}}, "run_times": ["r²SCAN relaxation of a strained layer in the DFT code, 4 runs (20 atoms): 30 to 86 s each on 16 vCPUs (AMD EPYC, Intel Xeon).", "r²SCAN bands and permittivity of a strained layer in the DFT code, 2 runs (20 atoms): 56 to 94 s each on 16 vCPUs (AMD EPYC).", "r²SCAN, HSE06, dielectric-dependent hybrid and spin–orbit levels of a strained layer in the DFT code, 2 runs (20 atoms): 212 to 326 s each on 16 vCPUs (Intel Xeon).", "r²SCAN relaxation of the superlattice (120 atoms): 503 s on 16 vCPUs (Intel Xeon)."]}